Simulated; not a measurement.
{"material": "BaGeO₃/KNb₀.₇₅Sb₀.₂₅O₃ on BaGeO₃(001)", "family": "junctions of perovskite oxides", "design": {"substrate": "BaGeO3", "face": "001", "first": "BaGeO3", "second": "KNb0.75Sb0.25O3"}, "method": "PAW at 520 eV. Each layer is relaxed in r²SCAN as a strained bulk crystal. Its band edges are those of a dielectric-dependent hybrid, which is PBE0 with its share of exact exchange set once to the inverse of the layer's electronic permittivity in r²SCAN. r²SCAN adds the shifts from a finer k-mesh and from spin–orbit coupling. The potentials at the atoms of an r²SCAN superlattice line up the two layers, whose middles are held while the interfaces relax, and the barriers are the mean of its two interfaces'.", "check_against_measurements": {"summary": "The barrier for holes was compared with five measured junctions (Schafranek et al., 2011; Treske et al., 2015; Baniecki et al., 2017; Kim et al., 2019; Hoffmann et al., 2026), which are too few for a verdict. Two of the five are photoemission values that their authors think 0.3 and 0.4 eV too small, and two more junctions were left out since laboratories disagree. Its mean error was 0.58 eV in a value, more than the measured values' mean size of 0.34 eV, and 0.43 eV in a change between two junctions, which beats predicting no change (0.73 eV) only through one of the five. Two barriers calculated as 1.1 eV were measured as 0.16 and 0.30 eV, and one calculated as −0.54 eV as 0.15 eV. HSE06, which hadn't been chosen beforehand, did better on the same five, with 0.37 eV in a value and 0.16 eV in a change. The barrier for electrons did worse than predicting no change, with a mean error of 1.2 eV on six junctions, whose values were derived from valence offsets and gaps, or from tunnelling fits that their authors call underestimates (Kim et al., 2017 and 2019; Cho et al., 2021). Alloys and the gaps are unchecked.", "properties": {"barrier for holes": {"bar": "missed, with too few cases, an error in a change of 0.43 eV, against a bar of 0.35 and 0.73 for predicting no change, and an error in a value of 0.58 eV, against a bar of 0.17", "least_change_taken_as_resolved": "0.75 eV"}}, "failed": {"barrier for electrons": "an error in a change of 0.83 eV, against a bar of 0.13 and 0.27 for predicting no change"}}, "no_result": "A layer has next to no gap in r²SCAN, so it has no permittivity to set the hybrid by.", "run_times": ["r²SCAN relaxation of a strained layer in the DFT code, 4 runs (20 atoms): 23 to 56 s each on 16 vCPUs (AMD EPYC, Intel Xeon).", "r²SCAN bands and permittivity of a strained layer in the DFT code, with no result: 7 s on 16 vCPUs (AMD EPYC).", "r²SCAN relaxation of the superlattice (120 atoms): 313 s on 16 vCPUs (Intel Xeon).", "r²SCAN bands and permittivity of a strained layer in the DFT code (20 atoms): 580 s on 16 vCPUs (Intel Xeon)."]}